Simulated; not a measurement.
{"property": "capture of carriers at a defect's level", "host": "monoclinic HfO₂", "formula": "HfO2", "space_group": "P2_1/c", "defect": "N on a site of O next to Nb on a site of Hf", "symbol": "N_O–Nb_Hf", "level": "(+3/+2)", "lies_on": "site 1 of O's 2 kinds (4 Hf at a mean 2.20 Å in the crystal)", "method": "Every value is calculated by DFT, and not measured, in our plane-wave PAW DFT code. Each is under its method's name: the screened hybrid HSE06; DD-r²SCAN, which is r²SCAN with a share of 1/ε∞ = 0.22 of unscreened exact exchange; the middle-range hybrid HISS; or plain r²SCAN, whose gap is too narrow. The cell has 144 sites, on r²SCAN's lattice, with one mean-value k-point and smooth cutoffs centred on 510 eV (HSE06 and HISS) and 540 eV (DD-r²SCAN and r²SCAN). Each charge's start came from a search of many sites, shapes and spins in r²SCAN and HSE06, on an earlier build. HSE06 relaxed those starts. To find two states that a downhill path joins, one charge's structure is then given the other charge and relaxed. Each method relaxed both states at those spins, and followed each along the line through the minima, with closed shells kept unpolarised. Lower electronic states were searched for at both minima's structures, and not at the other points. The points take a looser SCF tolerance than the default, which moved a test's energy by under 0.2 meV. Where the carrier leaves its orbital on the defect, the difference of the two curves is extended as a straight line. Levels have Kumagai and Oba's correction (Phys. Rev. B 89, 195205), and count from that method's own band edges. The ions beyond the cell are added, as a second vibration that a point charge displaces, to the relaxation energies, Huang–Rhys factors, light, barriers and cross-sections. Cross-sections follow Alkauskas, Yan and Van de Walle (Phys. Rev. B 90, 075202), on each method's anharmonic curves. All take HSE06's electron–phonon coupling with the bands within 26 meV of the edge, uncorrected for the cell's charge, and a point charge's Sommerfeld factor at HSE06's harmonic mean mass. That analysis is by our own code. There is no spin–orbit coupling, dispersion term, vibrational entropy or narrowing of the gap by vibrations.", "lab_check": {"result": "This kind missed most of the marks that were set before it was compared with measurements. Only its levels passed. The figures are HSE06's, mostly for Si, Ge and GaN, and no gate oxide or silicon nitride was checked.", "levels": "Passed in HSE06 and DD-r²SCAN, and missed in the other two. 55 of 57 were found, and missed by 0.13 eV on average (10% of the gap), and by up to 0.67. DD-r²SCAN's missed by 0.13, HISS's by 0.18 and r²SCAN's by 0.28. Differences within a host missed by 0.14 eV, which is 90% of their mean size, though those over 0.2 eV had the right sign in 93% of pairs. The only three in oxides (Ga₂O₃ and ZnO) were all about 0.4 eV too shallow (34 to 71% of their depth). HSE06's gaps of GaN and AlN are 8% too narrow, and the other hybrids' 5 to 16% too wide. Oxides' gaps may be further off.", "relaxation_energies": "Missed. 20 were too large by 0.17 eV on average (53% of the measured mean), as an offset and not a factor, and the other hybrids' were larger still. In GaN about 0.07 eV of that comes from how the measured ones are defined. Changes within a host were good to 28%, and those over 0.1 eV had the right sign in 96% of pairs. Ten phonon energies were 37% too low, largely as they leave out the ions beyond the cell.", "light": "Missed. All 16 energies were too low, by 0.45 eV on average (17%; DD-r²SCAN's missed by 12% and HISS's by 11%) and by up to 1.3 in ZnO, though changes over 0.2 eV within a host all had the right sign. Ten widths in GaN were within 11% on average, but their order was unreliable.", "cross_sections": "Missed badly. 30 of 44 got a value. The 16 that release under three times their relaxation energy were off by a median factor of 10, and by up to 10⁵. The other 14 were off by a median factor of about 6,000, and by up to 10¹⁰ or more, nearly all too low, as were all 7 at attractive centres.", "barriers": "Missed. The cross-sections' own had a value for only 11, which missed by 0.02 eV on average, or as much as their size. Of the 16 classical barriers on the curves, 8 were under 0.1 eV, and the rest were 0.12 to 2.3 eV. So a high barrier or a small cross-section here doesn't show that the real capture is slow."}, "known_error": "A random sample, of 69 levels of 25 defects, was repeated in HSE06 in a cell about twice as large, at one k-point. In gaps over 2 eV the levels moved by 0.3% of the gap on average, the relaxation energies by 1.5% of their mean and the barriers by 5% of theirs. In narrower gaps those were 1.3%, 7% and 27%, the last mostly in a few cases. Cross-sections typically moved under twofold, but at worst by over 10⁵ (in Ge). By the later, fuller set of those repeats, about one in nine distances between the minima, and one in seven Huang–Rhys factors, moved by 10% or more. Searching 26 crossings in all coordinates changed their barriers by about 20% of their mean, and lowered 5 by over 0.1 eV. In a small cell, VASP's HSE06 repeated 172 sums of the two relaxation energies to 0.3% of their mean in the wider gaps, and to 0.5% in the narrower. In one more it ended in another electronic state, and was 55% higher. A barrier that rests on an extended curve is rough. Searching 61 defects again, with three times the random moves, found a lower state at 7 of their 183 stable charges (4%).", "definitions": "Q is the mass-weighted distance along the straight line from the higher charge's minimum (x = 0) to the lower's (x = 1). A charge's relaxation energy is its energy at the other's structure above its own minimum. Its phonon energy is from the cell's curvature along Q about that minimum, and its Huang–Rhys factor counts the phonons in its relaxation. A barrier on the curves is the least classical energy at which the two states meet, with the carrier at its band's edge. Tunnelling or a crossing off the line can make a real activation energy far lower, and a repulsive centre's field adds to it. Marcus's is (released − λ)²/4λ, for the mean relaxation energy λ, where the two are within twofold. A capture is inverted if it releases more than the final charge's relaxation energy. Light's energies are vertical ones, between the level and that band's edge. They're given where they lie in the gap and both charges keep the carrier on the defect, and don't show that it glows. A width is at half height, for a Gaussian. It takes one vibration along the line for all those in the cell, and so is narrower than they would give wherever soft and stiff ones both take part. A cross-section is for direct capture by many phonons alone, into one final structure, and is the coefficient over √(3kT/m), with the density-of-states mass. It leaves out capture through excited or hydrogen-like states, other vibrations, Auger capture and light, so a real one can be far larger. The carrier is taken to be in its band, though many oxides trap holes by themselves. A host's atom between the sites, with an empty site beside it, has sometimes just swung aside by about 1 Å, with its bonds whole. A small v is a vacancy.", "notes_with_values_in_HSE06_unless_they_name_another_method": ["In this host HSE06 traps a hole with no defect, about 0.11 eV from its band's edge. So a defect binds one only by as much as its level is deeper than that.", "Some of these results are doubtful; see the notes after them."], "band_gap_eV": {"HSE06": 5.72, "DD-r²SCAN": 6.58, "HISS": 6.58, "r²SCAN": 4.59}, "level_above_valence_band_eV": {"HSE06": 0.88, "DD-r²SCAN": 1.32, "HISS": 1.38, "r²SCAN": 0.17}, "distance_between_the_minima_u½Å": {"HSE06": 3.65, "DD-r²SCAN": 3.66, "HISS": 3.68, "r²SCAN": 3.55}, "longest_move_of_an_atom_Å": {"HSE06": 0.35, "DD-r²SCAN": 0.35, "HISS": 0.36, "r²SCAN": 0.34}, "part_of_each_relaxation_energy_from_ions_beyond_the_cell_eV": 0.28, "states": [{"charge": 3, "net_spin_μB": 1, "structure_in_HSE06": "One N lies 0.73 Å from a 4-fold site of O, with 1 O at 1.35 Å, 1 Nb at 2.04 Å and 3 Hf at 2.26 to 2.76 Å. One Nb lies 0.31 Å from a 7-fold site of Hf, with 6 O at 1.90 to 2.24 Å and 1 N at 2.04 Å. Those two atoms are 2.03 Å apart.", "relaxation_is_a_rough_one_from_an_extended_curve_in": "r²SCAN", "relaxation_energy_eV": {"HSE06": 1.35, "DD-r²SCAN": 1.42, "HISS": 1.5, "r²SCAN": 1.23}, "phonon_energy_meV": {"HSE06": 27, "DD-r²SCAN": 28, "HISS": 28, "r²SCAN": 26}, "Huang_Rhys_factor": {"HSE06": 43.0, "DD-r²SCAN": 45.0, "HISS": 47.0, "r²SCAN": 40.0}}, {"charge": 2, "net_spin_μB": 0, "structure_in_HSE06": "One N lies 0.40 Å from a 4-fold site of O, with 1 O at 1.50 Å, 1 Nb at 2.00 Å and 3 Hf at 2.33 to 2.43 Å. One Nb lies on a 7-fold site of Hf, with 6 O at 1.91 to 2.33 Å and 1 N at 2.00 Å. Those two atoms are 2.00 Å apart. Of the host's other atoms, these have drawn apart: Hf–O from 2.05 to 2.79 Å.", "relaxation_energy_eV": {"HSE06": 1.5, "DD-r²SCAN": 1.55, "HISS": 1.62, "r²SCAN": 1.38}, "phonon_energy_meV": {"HSE06": 28, "DD-r²SCAN": 29, "HISS": 30, "r²SCAN": 28}, "Huang_Rhys_factor": {"HSE06": 46.0, "DD-r²SCAN": 48.0, "HISS": 48.0, "r²SCAN": 43.0}}], "electron_capture": {"reaction": "N_O–Nb_Hf(+3) + e⁻ → N_O–Nb_Hf(+2)", "centre": "attractive", "energy_released_eV": {"HSE06": 4.84, "DD-r²SCAN": 5.26, "HISS": 5.19, "r²SCAN": 4.42}, "barrier_on_the_curves_eV": {"DD-r²SCAN": "over 2.5"}, "Marcus's_barrier_eV": {"HSE06": 2.05, "DD-r²SCAN": 2.4, "HISS": 2.11, "r²SCAN": 1.85}, "emitted_light_eV": {"HSE06": 3.34, "DD-r²SCAN": 3.71, "HISS": 3.58, "r²SCAN": 3.03}, "its_width_at_0_K_eV": {"HSE06": 0.56, "DD-r²SCAN": 0.57, "HISS": 0.58, "r²SCAN": 0.54}, "doubts_on_the_cross_section": "In HSE06 the capture releases over three times its relaxation energy, where one vibration gives far too little, and other routes usually take over. An attractive centre often captures much faster through its hydrogen-like states.", "direct_multiphonon_cross_section_at_300_K_cm²": {"HSE06": "under 1e-24", "DD-r²SCAN": "under 1e-24", "HISS": "under 1e-24", "r²SCAN": "under 1e-24"}, "in_HSE06": {"coupling_eV_per_u½Å": 0.0012, "coupling_taken_at": "N_O–Nb_Hf(+2)", "Sommerfeld_factor_at_300_K": 31.0}}, "hole_capture": {"reaction": "N_O–Nb_Hf(+2) + h⁺ → N_O–Nb_Hf(+3)", "centre": "repulsive", "energy_released_eV": {"HSE06": 0.88, "DD-r²SCAN": 1.32, "HISS": 1.38, "r²SCAN": 0.17}, "barrier_rests_on_an_extended_curve_in": "r²SCAN", "barrier_on_the_curves_eV": {"HSE06": 0.05, "DD-r²SCAN": 0.0, "HISS": 0.0}, "Marcus's_barrier_eV": {"HSE06": 0.05, "DD-r²SCAN": 0.0, "HISS": 0.01, "r²SCAN": 0.25}, "absorbed_light_that_frees_the_carrier_eV": {"HSE06": 2.38, "DD-r²SCAN": 2.87, "HISS": 3.0, "r²SCAN": 1.55}, "doubts_on_the_cross_section": "A point charge overstates the repulsion of so heavy or weakly screened a carrier.", "direct_multiphonon_cross_section_at_300_K_cm²": {"HSE06": 1.9e-21, "DD-r²SCAN": 1.2e-20, "HISS": 1.1e-20, "r²SCAN": "under 1e-24"}, "its_range_among_the_hybrids_in_decades": 0.8, "in_HSE06": {"coupling_eV_per_u½Å": 0.0063, "coupling_taken_at": "N_O–Nb_Hf(+3)", "Sommerfeld_factor_at_300_K": 6.9e-06, "coefficient_at_300_K_cm³_per_s": 1.3e-14, "cross_section_cm²": {"150 K": 3.3e-23, "450 K": 1.3e-20}, "its_activation_energy_near_300_K_eV": 0.13}}, "agreement_between_methods": {"the_level_lies": {"in the gap's lower half": "HSE06, DD-r²SCAN, HISS and r²SCAN"}, "the_lower_barrier_on_the_curves_is": {"the hole's": "HSE06, DD-r²SCAN, HISS and r²SCAN"}, "the_electron's_capture_is": {"inverted": "HSE06, DD-r²SCAN, HISS and r²SCAN"}, "the_hole's_capture_is": {"not inverted": "HSE06, DD-r²SCAN, HISS and r²SCAN"}, "range_of_λ_among_the_hybrids_as_percent_of_its_mean": 9}, "atoms_in_HSE06": {"orbital_that_takes_the_carrier": "By Löwdin's projections at x = 0.5 and one k-point, which can make like atoms differ, it has 51% on N1 (mostly p) and 22% on O1 (mostly p), and 1% on the half of the atoms that is furthest from the defect.", "bonds_and_near_distances_that_change_most_Å_from_+3_to_+2": ["Hf3–N1 2.764 → 2.435", "Hf2–O1 3.264 → 2.939", "Hf2–N1 2.573 → 2.326", "N1–O1 1.349 → 1.502", "Hf4–O1 2.655 → 2.795", "O1–Nb1 2.156 → 2.052"], "columns": "atom | place at x = 0, in Å from the defect's middle | move to x = 1, in Å | moments at x = 0 and 1, in μB | Bader charges likewise", "nearest_atoms": ["N1 | 0.50 0.56 -0.68 | 0.32 -0.01 0.13 | 0.54 0.00 | -0.56 -0.98", "Nb1 | -0.50 -0.56 0.68 | 0.10 0.10 -0.04 | 0.00 0.00 | 2.87 2.86", "O1 | -0.68 0.31 -1.28 | 0.23 -0.07 0.00 | 0.27 0.00 | -0.77 -0.91", "O2 | -1.56 0.93 1.18 | 0.02 0.04 -0.01 | 0.01 0.00 | -1.26 -1.27", "O3 | -2.08 -1.49 0.14 | 0.04 0.06 -0.02 | 0.00 0.00 | -1.28 -1.31", "O4 | 0.21 -1.88 1.89 | 0.03 0.02 -0.03 | 0.00 0.00 | -1.33 -1.34", "O5 | 0.75 0.60 2.04 | 0.00 0.01 0.06 | 0.01 0.00 | -1.39 -1.37", "O6 | 0.65 -1.92 -0.68 | 0.03 -0.11 -0.01 | 0.04 0.00 | -1.37 -1.38", "Hf1 | 0.13 2.00 -2.38 | 0.00 -0.04 0.07 | 0.01 0.00 | 2.74 2.75", "Hf2 | 2.31 -0.90 -1.78 | -0.08 0.03 0.04 | 0.03 0.00 | 2.74 2.76", "O7 | 0.79 3.19 -0.76 | -0.04 0.07 -0.02 | 0.03 0.00 | -1.41 -1.41", "O8 | 1.63 0.66 -3.13 | 0.01 0.01 -0.02 | 0.01 0.00 | -1.41 -1.41", "Hf3 | 1.89 2.29 0.98 | -0.06 -0.05 -0.08 | 0.01 0.00 | 2.75 2.76", "Hf4 | -2.99 -0.91 -1.75 | 0.04 0.00 0.01 | 0.00 0.00 | 2.76 2.75"]}, "curves_in_HSE06": {"columns": "x | Q in u½Å | the cell's energy in eV above its own minimum, of N_O–Nb_Hf(+3) | of N_O–Nb_Hf(+2). Brackets mark a point that the curve leaves out, as one charge's electrons are changing their state there or before it, and a dash one that wasn't obtained.", "points": ["-1.41 | -5.15 | 2.620 | 6.778", "-1.06 | -3.85 | 1.415 | 4.960", "-0.71 | -2.57 | 0.611 | 3.444", "-0.35 | -1.28 | 0.147 | 2.190", "0.00 | 0.00 | 0.000 | 1.218", "0.25 | 0.91 | 0.072 | 0.694", "0.50 | 1.82 | 0.282 | 0.312", "0.75 | 2.74 | 0.619 | 0.079", "1.00 | 3.65 | 1.064 | 0.000", "1.33 | 4.86 | (1.407) | 0.145", "1.67 | 6.11 | – | 0.607", "2.02 | 7.37 | – | 1.404", "2.38 | 8.68 | – | 2.599"]}, "host_crystal": {"primitive_cell_Å": ["5.1136 0.0000 -0.0068", "0.0000 5.1816 0.0000", "-0.8647 0.0000 5.2237"], "supercell_matrix": [[-1, 2, -1], [1, 2, 1], [2, -1, -1]], "nearest_image_Å": 12.4, "means_over_directions_in_r²SCAN": {"optical_permittivity": 4.55, "static_permittivity": 17.6, "mean_longitudinal_optical_phonon_meV": 83}, "masses_of_one_band_and_valley_in_HSE06": {"electron": {"density_of_states": 1.6, "harmonic_mean": 1.3}, "hole": {"density_of_states": 3.1, "harmonic_mean": 2.7}}}, "notes_on_the_results": {"notes_with_values_in_HSE06_unless_they_name_another_method": ["This N_O–Nb_Hf(+3) lies 0.61 eV above the lowest that was found at that charge, which lies on site 2 of O's 2 kinds (3 Hf at a mean 2.08 Å in the crystal). The level between the two charges' lowest states, which needs a change of site, is at 1.49 eV from the valence band's edge.", "N_O–Nb_Hf(+2) is never the lowest charge (a negative U), by at least 0.13 eV: +3 and 0 are equal at 1.36 eV from the valence band's edge, though their lowest states and its own aren't all on one kind of site.", "In the search for starts this pair at +3 and +2 lay above its separated parts at every Fermi level, so there it isn't bound, and would last only while they can't move."]}, "run_times": ["HSE06 relaxation and search for lower electronic states in our DFT code, 4 runs (144 atoms): 32 to 43 s each on one H100.", "HSE06 in our DFT code: both charges' relaxations, the points of both curves, and the searches for lower electronic states (144 atoms): 246 s on one H100.", "HSE06 relaxation of the perfect supercell, and band edges in the primitive cell, in our DFT code (144 atoms): 19 s on one H200.", "HSE06 electron–phonon couplings with the band edges in our DFT code (144 atoms): 172 s on one H100.", "DD-r²SCAN in our DFT code: both charges' relaxations, the points of both curves, and the searches for lower electronic states (144 atoms): 272 s on one H100.", "DD-r²SCAN relaxation of the perfect supercell, and band edges in the primitive cell, in our DFT code (144 atoms): 17 s on one H200.", "HISS in our DFT code: both charges' relaxations, the points of both curves, and the searches for lower electronic states (144 atoms): 340 s on one H100.", "HISS relaxation of the perfect supercell, and band edges in the primitive cell, in our DFT code (144 atoms): 49 s on one H200.", "r²SCAN in our DFT code: both charges' relaxations, the points of both curves, and the searches for lower electronic states (144 atoms): 1,382 s on 32 vCPUs (AMD EPYC 9755).", "r²SCAN relaxation of the perfect supercell, and band edges in the primitive cell, in our DFT code (144 atoms): 20 s on 32 vCPUs (AMD EPYC)."]}